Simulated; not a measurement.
{"fragment": "I", "formula": "I", "face": "NiAl(100)", "about": "Part of a network of reactions for the thermal atomic layer deposition of NiAl on itself. The slab was cut from the crystal at rev-vdW-DF2's lattice (a = 2.881 Å), and is 8.6 Å thick, with its lowest 57% of atoms held and Al outermost. In rev-vdW-DF2 its surface energy is 26% above that of the lowest face that was tried, (110), at chemical potentials midway between those of the film's equilibria with its two neighbouring solids. In rev-vdW-DF2's tests of this slab with Cl, CO and an adatom, a finer k-mesh than the energies' moved an energy of adsorption by up to 0.02 eV (1.4%), a wider cell (where the site was the same) by 0.007 eV (0.4%), and more held layers by 0.03 eV (1.9%), where the percentages are of those energies' mean size.", "method": "Plane-wave PAW DFT. rev-vdW-DF2 made the structures and vibrations, from starts that learned potentials proposed, and r²SCAN+rVV10, optB88-vdW and RPBE are single points on those structures. optB88-vdW is close kin to rev-vdW-DF2, so their agreement shows little, and RPBE has no dispersion, so it binds large fragments too weakly. A star marks what is adsorbed. Each fragment is alone in its cell on a clean face, where a film that grows is crowded and rough. Energies are electronic, with no zero-point energy unless they say so. The slab is Al48Ni36, with its lowest 48 atoms held, in a cell of 1.00 nm² by 25 Å, with a dipole correction. Its k-mesh is 2×2 shifted for structures and 3×3 shifted for energies, which are extrapolated from a Gaussian smearing of 0.2 eV. Each energy had a search for lower electronic states. rev-vdW-DF2's also tested for a magnet, and the other methods have spin only where it found one. Free molecules and solids were relaxed in rev-vdW-DF2 too, in cells and meshes of their own, and each method has one cutoff for them and the slab. Atoms count as bonded within 1.22 times the sum of their covalent radii plus 0.1 Å, and hollows of different stacking aren't told apart. Wavenumbers are with the slab held still, so by the reduced mass the stretch of a bond to one of its atoms is too low, by up to about half where that atom is much the lighter.", "search": "The learned potential PET-MAD relaxed 32 starts, which were made by docking it at random sites. Another learned potential relaxed 48 more starts. DFT relaxed 2 of the proposed structures.", "known_errors": ["Against 9 binding energies of H, O and small molecules on Ru, Rh and Ir, derived from measurements, the mean absolute error was 0.33 eV (29% of the mean size) in rev-vdW-DF2, 0.49 (43%) in r²SCAN+rVV10, 0.33 (29%) in optB88-vdW and 0.29 (25%) in RPBE. In rev-vdW-DF2, all of them were too strong. RPBE's error is mostly that of NH₃ and two alkanes, which it binds too weakly or not at all. In rev-vdW-DF2, 7 differences between them of over 0.2 eV (0.61 on average) were 25% off, and 100% had the right sign. So rev-vdW-DF2 missed our pass mark (0.2 eV and 25%, with differences under 50% off and 85% right in sign). Trends between faces are barely tested. No measured case had a halogen, a precursor or a large ligand, or was on Mo or a compound.", "A random 75 early fragments were searched again, about three times as hard and from another seed. In rev-vdW-DF2 that found a state over 0.1 eV lower (3% of a mean formation energy) in 6 of them, by at most 0.8 eV. The larger ones among them had had about 50 to 65 starts on PET-MAD, where later ones have 112."], "adsorption_energy_eV": {"reaction": "I(g) → I*", "unpaired_electrons_in_the_gas": 1, "rev-vdW-DF2": -3.34, "r²SCAN+rVV10": -3.47, "optB88-vdW": -3.34, "RPBE": -2.86, "range": "0.61 eV, 19% of their mean size (0.13 eV without RPBE)", "signs": "agree"}, "formation_energy_eV": {"reaction": "HI(g) → I* + 0.5 H2(g)", "rev-vdW-DF2": -2.22, "r²SCAN+rVV10": -2.38, "optB88-vdW": -2.26, "RPBE": -1.82, "range": "0.56 eV, 26% of their mean size (0.16 eV without RPBE)", "signs": "agree"}, "desorption": {"about": "Whole, by detailed balance with an ideal gas, assuming that every collision sticks with no barrier, on 15 sites a nm². It may react sooner. The adsorbate's atoms vibrate harmonically on a rigid slab, with imaginary modes and those under 50 cm⁻¹ raised to that, which understates the entropy of what is loosely bound.", "°C": [200, 300, 400], "rev-vdW-DF2_zero_point_change_on_adsorbing_eV": 0.01, "free_energy_of_adsorption_at_10_Pa_eV": {"rev-vdW-DF2": [-2.36, -2.16, -1.96], "r²SCAN+rVV10": [-2.49, -2.29, -2.09], "optB88-vdW": [-2.36, -2.16, -1.96], "RPBE": [-1.88, -1.67, -1.47]}, "log10_rate_constant_per_s": {"rev-vdW-DF2": [-21.3, -15.2, -10.9], "r²SCAN+rVV10": [-22.7, -16.3, -11.8], "optB88-vdW": [-21.3, -15.2, -10.9], "RPBE": [-16.1, -10.9, -7.3], "range": [6.6, 5.4, 4.5], "range_without_RPBE": [1.4, 1.1, 0.9]}}, "in_rev-vdW-DF2": {"bonded": "I to 2 Al", "bonds_to_the_slab_Å": {"I1–Al(s)": [2.79, 2.79]}, "bader_charge_e": -0.73, "work_function_eV": {"clean": 4.22, "with_it": 4.25}, "largest_move_of_a_slab_atom_Å": 0.1, "wavenumbers_cm-1": "40 42 108", "poses_and_their_eV_above_it_on_the_structures_mesh": [["I to 2 Al", 0.0], ["I to 1 Al", 0.1]], "structure_Å": "I1 0.00 0.00 2.43; Al(s) 0.78 1.17 0.02; Al(s) -0.79 -1.18 0.02"}, "run_times": ["a search for a fragment's poses with the learned potential PET-MAD (85 atoms): 46 s on 16 vCPUs (Intel Xeon).", "relaxations with a learned potential, and not DFT (85 atoms): 2 s on one shared H100.", "rev-vdW-DF2 relaxation of a slab, 3 runs (84 to 85 atoms): 49 to 86 s each on 16 vCPUs (AMD EPYC, Intel Xeon).", "rev-vdW-DF2 single point on a slab, with a search for lower electronic states, 3 runs (84 to 85 atoms): 25 to 516 s each on 16 vCPUs (AMD EPYC, Intel Xeon).", "r²SCAN+rVV10 single point on a slab, with a search for lower electronic states, 2 runs (84 to 85 atoms): 214 to 266 s each on 16 vCPUs (Intel Xeon).", "optB88-vdW single point on a slab, with a search for lower electronic states, 2 runs (84 to 85 atoms): 37 to 111 s each on 16 vCPUs (AMD EPYC, Intel Xeon).", "RPBE single point on a slab, with a search for lower electronic states, 2 runs (84 to 85 atoms): 58 to 61 s each on 16 vCPUs (Intel Xeon).", "rev-vdW-DF2 force constants of an adsorbate by finite differences in the DFT code (85 atoms): 340 s on 16 vCPUs (Intel Xeon)."]}